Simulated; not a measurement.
{"reaction": "IrCp(CO)(PEt3) → IrCp(CO) + PEt3", "what": "Loss of PEt3 from carbonyl(cyclopentadienyl)(triethylphosphine)iridium as a neutral molecule, in the gas", "ligands": {"Cp": "cyclopentadienyl", "CO": "carbonyl", "PEt3": "triethylphosphine"}, "about": "Each species is calculated as one uncharged molecule in vacuum, in its lowest form found, whatever its form in a real solid, liquid or vapour. Molecules are chosen to fill series, and some have never been made.", "series": ["Loss of PEt3 from MCp(CO)(PEt3) as a neutral molecule, in the gas", "Loss of L from IrCp(CO)L as a neutral molecule, in the gas"], "method": {"program": "The DFT code, in Gaussian basis sets, with all electrons and scalar relativity (X2C).", "structures": "Shapes, conformers and spins were searched with the learned potential OrbMol-v2. The lowest few of each spin were then relaxed in PBE0-D3(BJ), which also gave the harmonic vibrations. That used x2c-TZVPPall on C and H, and the energies' basis on other atoms.", "energies": "Single points on those structures, each with a search for lower electronic states, in x2c-TZVPPall (quadruple zeta from K on) with added diffuse functions, and with no counterpoise correction. Open shells are unrestricted, and so is a singlet where that lowers it. Each species has the spin that is lowest in ωB97M-V, which is the main method. ωB97M(2) is a double hybrid. Its second-order term can fail badly for a partly filled d shell, above all in the first row.", "CCSD(T)": "On restricted Hartree–Fock orbitals, in x2c-TZVPPall, plus MP2's change on going to x2c-QZVPPall with added diffuse functions. Hf to Hg instead have cc-pwCVTZ-PP and cc-pwCVQZ-PP, with core potentials. The valence is correlated, with any shells just under it, and the rest is frozen. It isn't extrapolated to a complete basis.", "thermal_terms": "An ideal gas at 1 bar, of rigid rotors with PBE0-D3(BJ)'s unscaled harmonic vibrations. The entropy of modes under about 100 cm⁻¹ is damped by Grimme's formula. Only one conformer counts, so entropies and free energies of floppy molecules are rough. All the methods share these terms, and the spin–orbit shift.", "charges_and_bond_orders": "Intrinsic charges and spin populations come from the DFT code's own form of intrinsic atomic orbitals, and bond orders are Wiberg–Mayer indices in similar orbitals.", "spin_orbit_coupling": "Its shift is that of self-consistent two-component PBE0, in a triple-zeta basis with spin–orbit core potentials on heavy atoms. A light degenerate radical has its first-order lowering instead, and a free F, Cl or Br atom has its hydride's shift plus that lowering (an atom's from the DFT code's built-in PBE atom)."}, "check_against_measurements": "This reaction counts as unchecked, as the check had too few cases like it. On 25 measured binding enthalpies of neutral ligands (mostly CO on transition metals, and amines and ethers on group 13), ωB97M-V is off by a mean of 13 kJ/mol (12%), and misses the marks that were set beforehand.", "check_of_the_search": "Of 139 random reactions that were searched again, with 2.5 times the effort and other random starts, 0 of 263 species and 2 of 32 saddles came out over 4 kJ/mol lower. The largest fall in a barrier was 41 kJ/mol (13%). The reaction enthalpies moved by a mean of 0.1 kJ/mol (0.04%). That leaves out 1 whose repeat hadn't ended.", "doubts": ["Some of these results are doubtful; see the notes after them."], "products_less_reactants": {"enthalpy_at_298_K_kJ_per_mol": {"ωB97M-V": 308.3, "PBE0-D3(BJ)": 316.9, "r²SCAN-D4": 306.3, "ωB97M(2)": 335.4, "CCSD(T)": 322.8}, "agreement": "The 5 values agree on its sign. They span 29 kJ/mol, or 9% of ωB97M-V's.", "its_parts_kJ_per_mol": {"ωB97M-V electronic energy": 325.7, "spin–orbit shift": -8.8, "PBE0-D3(BJ) zero-point energy": -9.0, "heating to 298 K": 0.4}, "PBE0-D3(BJ)_entropy_at_298_K_J_per_mol_K": 206, "ωB97M-V_Gibbs_energy_at_1_bar_kJ_per_mol": {"298 K": 247, "500 K": 203, "700 K": 160}, "D3(BJ)_dispersion's_part_of_PBE0's_value_kJ_per_mol": 37.4}, "the_broken_bond_in_PBE0-D3(BJ)": {"ligand": "PEt3", "distances_Å": {"Ir–P": 2.226}, "bond_order": 0.75, "relaxed_force_constant_N_per_m": 269, "ligand's_intrinsic_charge_e": 0.36, "ligand's_Bader_charge_e": 0.37, "electronic_energy_to_part_the_unrelaxed_fragments_kJ_per_mol": 345, "their_relaxation_afterwards_kJ_per_mol": {"the rest": -8, "the ligand": -4}}, "ceilings_on_the_rate": {"method": "A rough ceiling, as no path was searched: the equilibrium constant, times the rate at which the two products would rejoin if every collision of hard spheres 5 Å across did so, and at most kT/h. A barrier to rejoining, a change of spin or the need to line up makes the real rate lower, perhaps by powers of ten. It's the forward rate alone, in the high-pressure limit, so a small molecule at a reactor's pressure can be far slower, and a surface far faster. The rates aren't checked against measurements, and an error of 10 kJ/mol changes one 8-fold at 300 °C. The methods share their entropies, whose error can be tenfold too, and isn't in the spread.", "200 °C": {"log10_of_the_rate_per_s": {"ωB97M-V": -13.5, "PBE0-D3(BJ)": -14.4, "r²SCAN-D4": -13.2, "ωB97M(2)": -16.4, "CCSD(T)": -15.1}, "spread_across_methods_in_powers_of_ten": 3.2, "in_ωB97M-V": {"set_by": "the products' parting", "ΔH_kJ_per_mol": 306, "log10_of_the_prefactor_of_exp(−ΔH/RT)_per_s": 20.4}}, "300 °C": {"log10_of_the_rate_per_s": {"ωB97M-V": -7.5, "PBE0-D3(BJ)": -8.3, "r²SCAN-D4": -7.3, "ωB97M(2)": -10.0, "CCSD(T)": -8.8}, "spread_across_methods_in_powers_of_ten": 2.7, "in_ωB97M-V": {"set_by": "the products' parting", "ΔH_kJ_per_mol": 305, "log10_of_the_prefactor_of_exp(−ΔH/RT)_per_s": 20.3}}, "400 °C": {"log10_of_the_rate_per_s": {"ωB97M-V": -3.3, "PBE0-D3(BJ)": -4.0, "r²SCAN-D4": -3.2, "ωB97M(2)": -5.4, "CCSD(T)": -4.5}, "spread_across_methods_in_powers_of_ten": 2.3, "in_ωB97M-V": {"set_by": "the products' parting", "ΔH_kJ_per_mol": 303, "log10_of_the_prefactor_of_exp(−ΔH/RT)_per_s": 20.2}}}, "species": [{"species": "IrCp(CO)(PEt3)", "name": "carbonyl(cyclopentadienyl)(triethylphosphine)iridium", "formula": "C12H20IrOP", "spin": "singlet", "spins_tried": ["singlet", "triplet"], "starts_relaxed": {"by the learned potential": 46, "by DFT, until clearly higher": 5}, "in_PBE0-D3(BJ)": {"bonds_to_the_centre": [{"ligand": "Cp", "count": 1, "binds": "by 5 of its 5 possible donor atoms", "distances_Å": {"Ir–C": [2.238, 2.28, 2.282, 2.287, 2.288]}, "sum_of_those_bonds'_orders": 1.06, "ligand's_intrinsic_charge_e": -0.48}, {"ligand": "CO", "count": 1, "distances_Å": {"Ir–C": 1.81}, "bond_order": 1.31, "relaxed_force_constant_N_per_m": 502, "ligand's_intrinsic_charge_e": -0.27}, {"ligand": "PEt3", "count": 1, "distances_Å": {"Ir–P": 2.226}, "bond_order": 0.75, "relaxed_force_constant_N_per_m": 269, "ligand's_intrinsic_charge_e": 0.36}], "angles_degrees": {"C–Ir–Cp": [141], "C–Ir–P": [86], "Cp–Ir–P": [133]}, "centre's_charge_e": {"intrinsic": 0.39, "Bader": 0.23}, "dipole_moment_D": 4.01, "highest_filled_level_eV": -5.05, "orbital_gap_eV": 4.69, "zero_point_energy_kJ_per_mol": 773.0, "entropy_at_298_K_J_per_mol_K": 580, "strongest_harmonic_infrared_bands_[cm⁻¹,km/mol]": [[742, 67], [810, 85], [2026, 898], [3047, 74], [3122, 72]], "atoms_Å": "Ir 0.000 0.000 0.000; C 0.064 -1.703 1.515; C 1.058 -0.736 1.883; C 0.402 0.473 2.202; C -0.996 0.269 1.986; C -1.206 -1.092 1.608; H 0.252 -2.730 1.247; H 2.120 -0.913 1.938; H 0.870 1.386 2.530; H -1.769 1.004 2.143; H -2.157 -1.560 1.412; C -0.706 1.184 -1.173; O -1.134 1.929 -1.953; C 3.299 -2.578 -2.345; C 2.382 -2.061 -1.250; P 1.271 -0.672 -1.699; C 2.393 0.583 -2.419; C 3.376 1.149 -1.409; C 0.391 -1.267 -3.190; C -0.519 -2.450 -2.910; H 3.980 -1.804 -2.703; H 3.910 -3.403 -1.974; H 2.737 -2.950 -3.203; H 2.958 -1.718 -0.389; H 1.731 -2.856 -0.879; H 2.907 0.155 -3.284; H 1.738 1.373 -2.796; H 3.949 1.971 -1.841; H 2.842 1.521 -0.533; H 4.087 0.391 -1.073; H 1.120 -1.497 -3.971; H -0.193 -0.412 -3.541; H -1.111 -2.703 -3.791; H -1.200 -2.215 -2.090; H 0.051 -3.338 -2.630"}}, {"species": "IrCp(CO)", "name": "carbonyl(cyclopentadienyl)iridium", "formula": "C6H5IrO", "spin": "triplet", "⟨S²⟩_in_ωB97M-V": 2.006, "spins_tried": ["singlet", "triplet"], "electronic_energies_of_other_low_spins_over_this_one_kJ_per_mol": {"broken-symmetry singlet (a mixture of spins, with ⟨S²⟩ = 0.63 in ωB97M-V)": {"ωB97M-V": 8.4, "PBE0-D3(BJ)": 7.5, "r²SCAN-D4": 9.2, "ωB97M(2)": 5.5}}, "starts_relaxed": {"by the learned potential": 82, "by DFT, until clearly higher": 2}, "in_PBE0-D3(BJ)": {"bonds_to_the_centre": [{"ligand": "Cp", "count": 1, "binds": "by 5 of its 5 possible donor atoms", "distances_Å": {"Ir–C": [2.229, 2.241, 2.242, 2.26, 2.26]}, "sum_of_those_bonds'_orders": 1.54, "ligand's_intrinsic_charge_e": -0.31}, {"ligand": "CO", "count": 1, "distances_Å": {"Ir–C": 1.846}, "bond_order": 1.23, "relaxed_force_constant_N_per_m": 412, "ligand's_intrinsic_charge_e": -0.17}], "angles_degrees": {"C–Ir–Cp": [141]}, "centre's_charge_e": {"intrinsic": 0.48, "Bader": 0.36}, "centre's_intrinsic_spin_population": 1.3, "dipole_moment_D": 3.27, "highest_filled_level_eV": -5.59, "orbital_gap_eV": 2.76, "zero_point_energy_kJ_per_mol": 241.9, "entropy_at_298_K_J_per_mol_K": 377, "strongest_harmonic_infrared_bands_[cm⁻¹,km/mol]": [[531, 17], [543, 12], [825, 65], [1023, 26], [2082, 1202]], "atoms_Å": "Ir 0.000 0.000 0.000; C 2.228 -0.115 0.357; C 1.585 -1.145 1.095; C 0.714 -0.533 2.043; C 0.826 0.880 1.889; C 1.759 1.138 0.847; H 2.937 -0.258 -0.443; H 1.730 -2.204 0.956; H 0.101 -1.047 2.766; H 0.293 1.625 2.457; H 2.049 2.111 0.486; C -0.408 0.523 -1.723; O -0.599 0.874 -2.799"}}, {"species": "PEt3", "name": "triethylphosphine", "formula": "C6H15P", "smiles": "CCP(CC)CC", "spin": "singlet"}], "notes_on_the_results": {"doubts": ["In ωB97M-V the broken-symmetry singlet (a mixture of spins, with ⟨S²⟩ = 0.63 in ωB97M-V) of IrCp(CO) is only 8 kJ/mol higher, which is too little to be sure of its spin."]}, "run_times": ["search over shapes, conformers and spins, with the learned potential OrbMol-v2, 3 runs (13 to 35 atoms): 41 to 474 s each on 4 vCPUs (AMD EPYC).", "PBE0-D3(BJ) relaxations and vibrations, in the DFT code (35 atoms): 1,446 s on 16 vCPUs (AMD EPYC).", "single points in four functionals, with PBE0's charges and bond orders, in the DFT code (35 atoms): 360 s on 16 vCPUs (AMD EPYC).", "PBE0-D3(BJ) relaxations and vibrations, in the DFT code, 2 runs (13 to 22 atoms): 71 to 584 s each on 8 vCPUs (AMD EPYC).", "single points in four functionals, with PBE0's charges and bond orders, in the DFT code, 3 runs (13 to 22 atoms): 69 to 322 s each on 8 vCPUs (AMD EPYC).", "PBE0 single points without and with spin–orbit coupling, in the DFT code (35 atoms): 34 s on 16 vCPUs (AMD EPYC).", "CCSD(T) in a triple-zeta basis, and MP2 in a quadruple-zeta one, in the DFT code (35 atoms): 154 s on one H100.", "PBE0 single points without and with spin–orbit coupling, in the DFT code (13 atoms): 84 s on 4 vCPUs (AMD EPYC).", "CCSD(T) in a triple-zeta basis, and MP2 in a quadruple-zeta one, in the DFT code, in which at least one calculation stopped for want of memory (13 atoms): 195 s on 16 vCPUs (AMD EPYC).", "CCSD(T) in a triple-zeta basis, and MP2 in a quadruple-zeta one, in the DFT code (13 atoms): 778 s on 32 vCPUs (AMD EPYC).", "PBE0 single points without and with spin–orbit coupling, in the DFT code (22 atoms): 8 s on 8 vCPUs (AMD EPYC).", "CCSD(T) in a triple-zeta basis, and MP2 in a quadruple-zeta one, in the DFT code (22 atoms): 247 s on 16 vCPUs (AMD EPYC).", "PBE0-D3(BJ) single points of the two unrelaxed fragments, in the DFT code (13 atoms): 17 s on 16 vCPUs (Intel Xeon)."]}